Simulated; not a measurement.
{"formula": "GaO", "space_group": "P4_12_12", "property": "point defect", "of": {"defect": "interstitial H"}, "method": {"name": "HSE06 supercell at one k-point, with the atoms held where r²SCAN left them after a search in PBEsol, and corrected for its size", "program": "VASP 6.6.1, with our DFT code for the band gap and the permittivities, and pydefect 0.10.1 for the correction", "known_error": "Hydrogen's levels were 0.09 eV from measured ones on average in eight semiconductors, though in wide gaps it came out deep where a shallow state is also seen."}, "notes": ["Charges from +1 to −1 were calculated, in a supercell of 64 atoms whose images lie 10.7 Å apart. There, at one mean-value k-point, away from Γ, VASP relaxed 13 defect structures with PBEsol, and then, with r²SCAN, the best at each charge that the defect held. A relaxation stops, often at its first step in the second functional, once it is predicted to gain under 4 meV more in the first or 8 meV in the second, and that gain is counted. One that runs out of steps may have up to 50 meV left. The size correction (after Kumagai and Oba) uses a static permittivity of 6.7 to 7.2 by axis.", "Only the nearest neighbours are listed, so longer bonds may be left out.", "The remaining notes are on the crystal's structure and ground state.", "The crystal lies 61 meV per atom above another structure of this formula, one from our own calculations in space group Pbca.", "The gap in r²SCAN is typically 20 to 30% too narrow, by our tests."], "caution": "Some of these results are doubtful; see the notes after them.", "structure": {"cell": {"a": 5.351, "c": 8.961}, "sites": [["Ga", "8b", 0.0532, 0.1641, 0.1523], ["O", "8b", 0.0587, 0.7375, 0.4604]], "relaxed_in": "r²SCAN", "starting_structure": "a calculated one from the Alexandria database"}, "values": {"host_band_gap_eV": 4.86, "stable_charges": [1, -1], "transition_levels": [{"charges": "+1/-1", "above_valence_band_eV": 2.91, "below_conduction_band_eV": 1.96}]}, "ground_state": {"method": "r²SCAN", "program": "our DFT code", "energy_above_hull_meV_per_atom": 61, "magnetic_order": "none"}, "notes_on_the_results": {"notes": ["VASP then ran HSE06 on four of the defect's structures and on the perfect cell, with the atoms held. Those are the states that were stable in r²SCAN or might become so, and the hybrid hasn't tested any other charge. The valence-band top is the perfect cell's highest level, moved by r²SCAN's step from its k-point to the true top, and the gap of 4.9 eV is HSE06's by our DFT code.", "As the Fermi level rises through the gap, the defect's charge goes from +1 to −1. (+1/−1) lies 2.91 eV above the valence-band top and 1.96 eV below the conduction-band bottom. It takes more than one electron at once (negative U), and there the charge 0 lies 0.85 eV higher.", "Counting from the valence-band top, the study from r²SCAN's energies, in the same gap, has (+1/−1) at 2.75 eV.", "At a charge of +1, it has 1 O at 0.96 Å. At a charge of −1, it has 1 Ga at 1.63 Å.", "HSE06 often makes so wide a gap too narrow, by a few tenths of an eV or, in the widest, by over 2 eV, so levels may lie further from one edge or both than is given, and one just inside the true gap may be missed."]}, "run_times": {"this_property": ["Our DFT code, r²SCAN single point (16 atoms, 36 k-points): 9 s on 4 vCPUs (Intel Xeon).", "Our DFT code, HSE06 single point with band energies (16 atoms, 32 k-points, bands at 2 k-points): 55 s on 16 vCPUs (Intel Xeon).", "Our DFT code, r²SCAN single point with band energies (16 atoms, 72 k-points, bands at 4 k-points): 16 s on 4 vCPUs (Intel Xeon).", "Our DFT code, r²SCAN DFPT Γ-point phonons, permittivity and Born charges with their ground state (16 atoms, 36 k-points, further k-points of its own for the field's response): 52 s on 16 vCPUs (AMD EPYC).", "pydefect, finite-size charge corrections, 25 runs: 1 to 3 s each on 4 vCPUs (AMD EPYC), summing to 50 s.", "Its runs, timed or not, include those on the perfect crystal, and the semilocal search for the defect's structures."]}}